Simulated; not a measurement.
{"formula": "Ti8AuSn2", "space_group": "C2/m", "property": "Mössbauer parameters", "of": {"nucleus": "119Sn"}, "method": {"name": "r²SCAN", "program": "dft", "known_error": "In our tests its isomer shifts missed 27 measured ones by 0.12 mm/s on average, and its splittings were typically a quarter off, and too large for tin(II)."}, "notes": ["The parameters are for atoms at rest. Velocities are for the γ ray of 23.87 keV. The splitting has the sign of eQVzz, for the excited level's tabulated quadrupole moment Q of −132 mb (Stone, IAEA, INDC(NDS)-0833, 2021).", "The hyperfine field rests on the calculated magnetic order, leaves out its orbital and dipolar parts, and isn't given as a value. At Sb in Pd₂MnSb it was 15% too large (Phys. Rev. C 13, OSTI 7362589).", "The isomer shift is against CaSnO₃ or SnO₂, from the density at the nucleus by a straight line that is fitted to the measured shifts of 27 sites. How well it ranks similar crystals hasn't been tested.", "Spin–orbit coupling is left out, which can move the gradients at and beside Au and Sn. In our tests it moved some heavy elements' by next to nothing, and Bi's in Bi₂Se₃ by over half.", "The gradients are those of the magnetic state, whose order, uneven filling of the orbitals or slight distortion can give a site a gradient or an asymmetry that the structure's symmetry forbids.", "The remaining notes are on the crystal's structure and ground state.", "r²SCAN can give a metal moments that are too large, or that the real one lacks, and can choose the wrong order."], "structure": {"cell": {"a": 15.693, "b": 4.658, "c": 5.402, "beta": 92.14}, "sites": [["Ti", "4i", 0.0864, 0, 0.5494], ["Ti", "4i", 0.1707, 0, 0.1167], ["Ti", "4i", 0.2669, 0, 0.6599], ["Ti", "4i", 0.4544, 0, 0.7191], ["Au", "2a", 0, 0, 0], ["Sn", "4i", 0.3525, 0, 0.1936]], "relaxed_in": "r²SCAN", "starting_structure": "a calculated one from the Alexandria database"}, "values": {"sites": {"Sn": {"isomer_shift_mm_per_s": 1.6, "quadrupole_splitting_mm_per_s": -0.3, "Vzz_1e21_V_per_m2": 3.36, "asymmetry": 0.72, "Vzz_axis": "at 89° to its shortest bond (to Ti)", "contact_hyperfine_field_T": null}}}, "ground_state": {"method": "r²SCAN", "program": "dft", "energy_above_hull_meV_per_atom": 66, "magnetic_order": "antiferromagnetic"}, "notes_on_the_results": {"notes": ["At Sn the calculation gives a contact hyperfine field of size 5.6 T.", "By Löwdin's projections, Sn's valence shell holds 1.41 s and 3.44 p electrons, of which the p orbital along the axis of Vzz holds 1.14 electrons, and the two across it 1.15 each on average. These counts move charge from anions to cations, so they compare only between sites with like neighbours, and to about 0.03 electron. In our tests an imbalance of under 0.2 electron followed the gradient poorly. In a few test crystals an s electron was worth about +3.6 mm/s of shift, and a p electron −0.4."]}, "run_times": {"this_property": ["r²SCAN single point with electric field gradients, 2 runs (11 atoms, spin-polarised): 2.7 min (480 k-points) and 3.3 min (972 k-points) on 16 vCPUs.", "r²SCAN single point (11 atoms, 480 k-points, spin-polarised): 99 s on 16 vCPUs (AMD EPYC).", "Together these used 2.0 vCPU-hours."]}}